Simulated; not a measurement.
{"formula": "NaGdCoWO6", "space_group": "P2_1", "property": "piezoelectric response", "method": {"name": "r²SCAN+U (U = 2.3 eV on Co and 3 eV on W), from the Berry phases and stresses of strained cells, the Born charges and the vibrations at Γ, at 0 K, with those charges from Berry phases, and with the electronic permittivity in HSE06, in its magnetic order", "program": "dft", "known_error": "In our tests of r²SCAN on three crystals like wurtzite, d₃₃ was 2 to 20% from the measured one, and a soft crystal's coefficients, or those whose electrons' and atoms' parts largely cancel, can be much further off; none of those tests was on a magnet."}, "notes": ["Perturbation theory here doesn't take r²SCAN with spin, so the electronic permittivity, on which k² and g rest in part, is HSE06's. In our tests HSE06's electronic permittivity was 5% below the measured one in MnO, and 7 to 25% below PBEsol+U's in four oxides.", "The coefficients are the independent ones of one domain, in Voigt's notation, with x along a and y in the plane of a and b. e is for a held strain, and d for a free crystal. Both change sign in the inverted crystal.", "The values leave out spin–orbit coupling.", "The remaining notes are on the crystal's structure and ground state.", "In our tests on oxides, the gap in r²SCAN with a U missed measured ones by 0.5 eV on average, and was about as often too wide as too narrow.", "r²SCAN+U can choose the wrong magnetic order, or give one to a crystal that really has none."], "caution": "Some of these results are doubtful; see the notes after them.", "structure": {"cell": {"a": 5.388, "b": 5.543, "c": 7.811, "beta": 90.28}, "sites": [["Na", "2a", 0.2457, 0, 0.0008], ["Gd", "2a", 0.2637, 0.0968, 0.5004], ["Co", "2a", 0.2501, 0.5419, 0.7519], ["W", "2a", 0.2409, 0.5374, 0.2334], ["O", "2a", 0.0479, 0.2195, 0.7802], ["O", "2a", 0.074, 0.2422, 0.2137], ["O", "2a", 0.1504, 0.5061, 0.4938], ["O", "2a", 0.3313, 0.5689, 0.011], ["O", "2a", 0.4412, 0.8125, 0.312], ["O", "2a", 0.4698, 0.8403, 0.6905]], "relaxed_in": "r²SCAN+U (U = 2.3 eV on Co and 3 eV on W)", "starting_structure": "a calculated one from the Open Quantum Materials Database"}, "values": {"largest_longitudinal_e_C_per_m2": 0.74, "largest_longitudinal_d_pC_per_N": 3.3, "largest_shear_d_pC_per_N": 7.1, "size_of_hydrostatic_d_pC_per_N": 4.1, "largest_longitudinal_g_mV_m_per_N": 21.7, "largest_thickness_coupling_k2_percent": 1.5, "largest_shear_thickness_coupling_k2_percent": 2.6, "largest_clamped_film_e31f_C_per_m2": 0.46, "largest_harvesting_figure_GPa": 1.2, "e_C_per_m2": {"e14": 0.07, "e16": 0.12, "e21": 0.65, "e22": 0.61, "e23": 0.49, "e25": -0.16, "e34": 0.49, "e36": 0.03}, "d_pC_per_N": {"d14": 1.1, "d16": 1.9, "d21": 1.9, "d22": 1.4, "d23": 0.8, "d25": -2.6, "d34": 7.0, "d36": 0.6}, "elastic_constants_GPa": {"C11": 225, "C12": 104, "C13": 101, "C22": 227, "C23": 104, "C33": 221, "C44": 69.5, "C55": 65.4, "C66": 64.7, "C15": 4.9, "C25": -2.5, "C35": 9.2, "C46": -0.4}}, "ground_state": {"method": "r²SCAN+U", "program": "dft", "energy_above_hull_meV_per_atom": 0, "magnetic_order": "antiferromagnetic"}, "notes_on_the_results": {"notes": ["The longitudinal e is largest in size along (x, y, z) = (0.00, 0.75, 0.66), at +0.74 C/m². Of that, +0.01 comes from the electrons with the atoms held, and +0.73 from the atoms' shifts.", "A plate's most nearly longitudinal thickness vibration has a coupling k² of up to 1.5%, with the plate's normal along (x, y, z) = (−0.06, 0.70, 0.71). Along it, the static permittivity with the cell held is 17.6, and the stiffness against stretching is 233 GPa. A shear thickness vibration's k² is up to 2.6%, with the normal along (x, y, z) = (0.14, 0.00, 0.99). Its motion is along (x, y, z) = (0.00, 1.00, 0.00), with an e of 0.49 C/m² in size and a stiffness at zero field of 69.3 GPa. The static permittivity along that normal is 14.8.", "In a film that its substrate holds in the plane, the transverse coefficient e₃₁,f, which is the charge on its faces for a stretch in the plane, is up to 0.46 C/m² in size, with the film's normal along b. With that normal, e₃₁,f is +0.46 C/m² for a stretch along (x, y, z) = (0.86, 0.00, −0.51), against +0.12 for one across that. Of the +0.46, −0.07 comes from the electrons with the atoms held, and +0.53 from the atoms' shifts, to which the vibration at 651 cm⁻¹ (96% O, by kinetic energy) gives +0.34. The harvesting figure e₃₁,f²/ε is up to 1.2 GPa, with the normal along b, where the film's relative permittivity is 20.6.", "In size, the largest longitudinal d is 3.3 pC/N, along (x, y, z) = (−0.09, 0.64, 0.76). The largest voltage coefficient g of a plate with electrodes on its faces, which is d over the free crystal's permittivity, both along its normal, is 21.7 mV m/N, along (x, y, z) = (−0.08, 0.58, 0.81). The largest shear coefficient of any cut is 7.1 pC/N in size, with the field along (x, y, z) = (0.16, 0.00, 0.99), and the shear in a plane that contains the field. The hydrostatic coefficient, which is the polarisation that an equal pressure on all sides gives, is 4.1 pC/N in size. For a field along the polar axis, in whichever sense gives the larger result, the least of the three principal strain coefficients is −0.1 pC/N. That is no further from zero than its error of 0.8 pC/N, so its sign isn't settled.", "For comparison, the crystal was relaxed again and calculated wholly in PBEsol, with a U of 3.32 eV on Co and 6.2 eV on W. Its volume there is 1.0% smaller. Its gap on the k-mesh is then 2.40 eV. That gives a largest longitudinal e of 0.73 C/m² and d of 3.5 pC/N. That relaxation, and any run in PBEsol with phonons or Berry phases, count in this record's times, but not in its values."]}, "run_times": {"this_property": ["r²SCAN+U finite-difference Γ-point phonons with their ground state (40 atoms, 32 k-points, spin-polarised): 79 min on 16 vCPUs (Intel Xeon).", "r²SCAN+U single point with Berry-phase polarisation, 70 runs (40 atoms, spin-polarised): from 40 s (45 k-points) to 3.8 min (54 k-points) on 16 vCPUs, summing to 2.8 h.", "HSE06 single point (40 atoms, 12 k-points, spin-polarised): 30 min on 16 vCPUs (Intel Xeon).", "HSE06 DFPT permittivity and Born charges with their ground state (40 atoms, 12 k-points, further k-points of its own for the field's response, spin-polarised): 19 min on 32 vCPUs (Intel Xeon).", "PBEsol+U single point, 3 runs (40 atoms, spin-polarised): from 24 s (24 k-points) to 67 s (96 k-points) on 16 vCPUs (Intel Xeon), summing to 1.9 min.", "PBEsol+U search for the lowest filling of the orbitals (40 atoms, 9 k-points, spin-polarised, light settings): 17 min on 4 vCPUs (Intel Xeon).", "PBEsol+U relaxation (40 atoms, 24 k-points, spin-polarised, 7 steps): 1.7 min on 16 vCPUs (Intel Xeon).", "PBEsol+U single point with band energies, 2 runs (40 atoms, 96 k-points, spin-polarised): 49 s (bands at 20 k-points) and 3.8 min (bands at 73 k-points) on 16 vCPUs (Intel Xeon).", "PBEsol+U DFPT Γ-point phonons, permittivity and Born charges with their ground state (40 atoms, 32 k-points, 128-point k-mesh for the field's response in a reduced basis, spin-polarised): 4.1 h on 32 vCPUs (Intel Xeon).", "PBEsol+U single point with Berry-phase polarisation, 9 runs (40 atoms, 45 k-points, spin-polarised): 37 to 89 s each on 16 vCPUs (Intel Xeon), summing to 9.1 min.", "Together these used 222 vCPU-hours."]}}